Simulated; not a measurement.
{"formula": "AgZnGaS3", "space_group": "Cm", "property": "orbital make-up of the electronic states", "method": {"name": "r²SCAN, with Löwdin's projections of the states", "program": "our DFT code", "known_error": "In our tests on 61 crystals, our DFT code and VASP agreed within 0.05 eV on a centre and 1 point on a share nine times in ten, but another choice of orbitals often changes a share by 10 to 60% of itself, and typically moves a centre by 0.1 eV, or by 0.3 for an early metal's d and 0.7 for a metal's p."}, "notes": ["Our DFT code projects the states on free atoms' orbitals, made orthogonal by Löwdin's method, and our own script averages over energy, so counts and shares are approximate.", "A shell's centre is the mean energy of the middle 80% of its filled states, over all its element's atoms, and its marks are the means around their 10% and 90% points. Its count includes its share of the bonds, so a formally empty shell has one too.", "In our tests against measurement (in arXiv:1505.05245 and arXiv:2007.11150), r²SCAN put the d states of Zn and Cd 1.6 to 3.2 eV too high.", "Energies are from the valence-band top, and states are counted down to −12 eV, or −17 for Zn 3d, Ga 4s, Ga 4p and S 3p. A shell may have gaps between its marks, so its centre is a mean and needn't be a level. Weight in a distant band can pull a mark far out, and the centre too.", "The shares of the highest filled and the lowest empty state are means over any states that are degenerate with them. Those within 0.3 eV can differ, since a flatter band nearby can outweigh that state.", "The remaining notes are on the crystal's structure and ground state.", "r²SCAN puts Cu's and Ag's filled d levels too high, so such a compound's gap is typically 0.6 to 1.1 eV too narrow, and can close."], "caution": "Some of these results are doubtful; see the notes after them.", "structure": {"cell": {"a": 12.933, "b": 3.798, "c": 5.666, "beta": 115.86}, "sites": [["Ag", "2a", 0, 0, 0], ["Zn", "2a", 0.3326, 0, 0.3155], ["Ga", "2a", 0.6638, 0, 0.6643], ["S", "2a", 0.1777, 0, 0.4378], ["S", "2a", 0.4986, 0, 0.6981], ["S", "2a", 0.8182, 0, 0.0662]], "relaxed_in": "r²SCAN", "starting_structure": "a calculated one, made by putting other elements into a structure from the Materials Project or the Crystallography Open Database and relaxing it with the learned potential PET-OMat"}, "values": {"filled_shells": {"Ag 4d": {"electrons_per_atom": 9.8, "centre_eV": -3.17, "lower_mark_eV": -4.5, "upper_mark_eV": -1.3}, "Zn 3d": {"electrons_per_atom": 10.0, "centre_eV": -6.95, "lower_mark_eV": -7.3, "upper_mark_eV": -6.0}, "Ga 4s": {"electrons_per_atom": 1.0, "centre_eV": -8.54, "lower_mark_eV": -14.3, "upper_mark_eV": -4.9}, "Ga 4p": {"electrons_per_atom": 1.7, "centre_eV": null, "lower_mark_eV": null, "upper_mark_eV": -2.5}, "S 3p": {"electrons_per_atom": 4.9, "centre_eV": -3.44, "lower_mark_eV": -6.4, "upper_mark_eV": -1.1}}, "shares_within_0.3_eV_of_the_valence_band_top_percent": {"S 3p": 73, "Ag 4d": 23, "Ga 4p": 1, "Zn 3d": 1, "the rest": 2}, "shares_within_0.3_eV_of_the_conduction_band_bottom_percent": {"Ga 4s": 25, "S 3p": 12, "Ga 4p": 4, "Ag 4d": 1, "the rest": 58}, "shares_of_the_highest_filled_state_percent": {"S 3p": 76, "Ag 4d": 22, "Zn 3d": 1, "the rest": 1}, "shares_of_the_lowest_empty_state_percent": {"Ga 4s": 25, "S 3p": 6, "Ga 4p": 3, "Ag 4d": 1, "the rest": 65}}, "ground_state": {"method": "r²SCAN", "program": "our DFT code", "energy_above_hull_meV_per_atom": 22, "magnetic_order": "none"}, "notes_on_the_results": {"notes": ["Part of Ga 4p lies far down, among the s bands, which pull its lower mark down to −13.6 eV, and can pull its centre too, which comes out at −7.07 eV, so neither is given as a value.", "The rest of the states lies in shells that aren't named, such as most elements' outer s, or in no orbital, as between the atoms. At the conduction-band bottom it is so large that the named shells are a poor description. Most metals' empty p shells aren't projected on, so their neighbours' counts and shares take in part of that weight."]}, "run_times": {"this_property": ["Our DFT code, r²SCAN single point with density of states (6 atoms, 245 k-points, 2,475-point k-mesh for the density of states): 24 s on 16 vCPUs (AMD EPYC)."]}}